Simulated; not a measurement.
{"formula": "Pd3Cu2Au7", "space_group": "Fmmm", "property": "orbital make-up of the electronic states", "method": {"name": "r²SCAN, with Löwdin's projections of the states", "program": "our DFT code", "known_error": "In our tests on 61 crystals, our DFT code and VASP agreed within 0.05 eV on a centre and 1 point on a share nine times in ten, but another choice of orbitals often changes a share by 10 to 60% of itself, and typically moves a centre by 0.1 eV, or by 0.3 for an early metal's d and 0.7 for a metal's p."}, "notes": ["Our DFT code projects the states on free atoms' orbitals, made orthogonal by Löwdin's method, and our own script averages over energy, so counts and shares are approximate.", "A shell's centre is the mean energy of the middle 80% of its filled states, over all its element's atoms, and its marks are the means around their 10% and 90% points. Its count includes its share of the bonds, so a formally empty shell has one too.", "Energies are from the Fermi level, and states are counted down to −12 eV. A shell may have gaps between its marks, so its centre is a mean and needn't be a level. Weight in a distant band can pull a mark far out, and the centre too.", "Densities of states are of both spins, and are converged to about 5%, except beside narrow peaks and in dips. Those at the Fermi level are averaged over about 0.1 eV, so beside a steep edge they take in its tail.", "These states are calculated without spin–orbit coupling, which would split Au 5d."], "caution": "Some of these results are doubtful; see the notes after them.", "structure": {"cell": {"a": 5.716, "b": 7.701, "c": 17.366}, "sites": [["Pd", "4a", 0, 0, 0], ["Pd", "8i", 0, 0, 0.3303], ["Cu", "8i", 0, 0, 0.1679], ["Au", "4b", 0, 0, 0.5], ["Au", "8f", 0.25, 0.25, 0.25], ["Au", "16j", 0.25, 0.25, 0.0871]], "relaxed_in": "r²SCAN", "starting_structure": "a calculated one from the Alexandria database"}, "values": {"filled_shells": {"Pd 4d": {"electrons_per_atom": 9.5, "centre_eV": -2.27, "lower_mark_eV": -5.1, "upper_mark_eV": -0.9}, "Cu 3d": {"electrons_per_atom": 9.8, "centre_eV": -2.14, "lower_mark_eV": -3.8, "upper_mark_eV": -1.3}, "Au 5d": {"electrons_per_atom": 9.7, "centre_eV": -4.29, "lower_mark_eV": -6.1, "upper_mark_eV": -1.8}}, "states_at_the_fermi_level_per_eV_per_atom": 0.29, "mean_states_per_eV_per_atom_in_ranges_from_the_fermi_level": {"−1.5 to 0 eV": 1.1, "−0.3 to 0 eV": 0.33, "0 to 0.3 eV": 0.28, "0 to 1.5 eV": 0.27}, "shares_at_the_fermi_level_percent": {"Pd 4d": 24, "Au 5d": 20, "Cu 3d": 5, "the rest": 51}, "states_at_the_fermi_level_per_eV_per_atom_of_its_element": {"Pd 4d": 0.28, "Cu 3d": 0.089, "Au 5d": 0.1}}, "ground_state": {"method": "r²SCAN", "program": "our DFT code", "energy_above_hull_meV_per_atom": 19, "magnetic_order": "none"}, "notes_on_the_results": {"notes": ["Within 1.5 eV of the Fermi level the density of states, per eV and atom and averaged over about 0.1 eV, is highest (2.27) at −1.05 eV. Within 1.5 eV of the Fermi level it is lowest (0.24) at +0.40 eV.", "The rest of the states lies in shells that aren't named, such as most elements' outer s, or in no orbital, as between the atoms. At the Fermi level it is so large that the named shells are a poor description. Most metals' empty p shells aren't projected on, so their neighbours' counts and shares take in part of that weight.", "The remaining notes are on the crystal's structure and ground state.", "The crystal's relaxation began in space group C2/m with 12 atoms in the primitive cell, and ended within 0.03 Å of the higher symmetry of space group Fmmm."]}, "run_times": {"this_property": ["Our DFT code, r²SCAN single point with density of states (12 atoms, 256 k-points, 1,800-point k-mesh for the density of states): 45 s on 16 vCPUs (AMD EPYC)."]}}